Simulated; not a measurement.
{"material": "SrSnO₃/KSbO₃ on DyScO₃(001)", "family": "junctions of perovskite oxides", "design": {"substrate": "DyScO3", "face": "001", "first": "SrSnO3", "second": "KSbO3"}, "method": "PAW at 520 eV. Each layer is relaxed in r²SCAN as a strained bulk crystal. Its band edges are those of a dielectric-dependent hybrid, which is PBE0 with its share of exact exchange set once to the inverse of the layer's electronic permittivity in r²SCAN. r²SCAN adds the shifts from a finer k-mesh and from spin–orbit coupling. The potentials at the atoms of an r²SCAN superlattice line up the two layers, whose middles are held while the interfaces relax, and the barriers are the mean of its two interfaces'.", "check_against_measurements": {"summary": "The barrier for holes was compared with five measured junctions (Schafranek et al., 2011; Treske et al., 2015; Baniecki et al., 2017; Kim et al., 2019; Hoffmann et al., 2026), which are too few for a verdict. Two of the five are photoemission values that their authors think 0.3 and 0.4 eV too small, and two more junctions were left out since laboratories disagree. Its mean error was 0.58 eV in a value, more than the measured values' mean size of 0.34 eV, and 0.43 eV in a change between two junctions, which beats predicting no change (0.73 eV) only through one of the five. Two barriers calculated as 1.1 eV were measured as 0.16 and 0.30 eV, and one calculated as −0.54 eV as 0.15 eV. HSE06, which hadn't been chosen beforehand, did better on the same five, with 0.37 eV in a value and 0.16 eV in a change. The barrier for electrons did worse than predicting no change, with a mean error of 1.2 eV on six junctions, whose values were derived from valence offsets and gaps, or from tunnelling fits that their authors call underestimates (Kim et al., 2017 and 2019; Cho et al., 2021). Alloys and the gaps are unchecked.", "properties": {"barrier for holes": {"bar": "missed, with too few cases, an error in a change of 0.43 eV, against a bar of 0.35 and 0.73 for predicting no change, and an error in a value of 0.58 eV, against a bar of 0.17", "least_change_taken_as_resolved": "0.75 eV"}}, "failed": {"barrier for electrons": "an error in a change of 0.83 eV, against a bar of 0.13 and 0.27 for predicting no change"}}, "no_result": "A layer has next to no gap in r²SCAN, so it has no permittivity to set the hybrid by.", "run_times": ["r²SCAN relaxation of a strained layer in the DFT code, 4 runs (20 atoms): 23 to 90 s each on 16 vCPUs (AMD EPYC, Intel Xeon).", "r²SCAN bands and permittivity of a strained layer in the DFT code (20 atoms): 75 s on 16 vCPUs (AMD EPYC).", "r²SCAN bands and permittivity of a strained layer in the DFT code, with no result: 6 s on 16 vCPUs (AMD EPYC).", "r²SCAN relaxation of the superlattice (120 atoms): 349 s on 16 vCPUs (Intel Xeon)."]}